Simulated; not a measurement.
{"formula": "GeS", "space_group": "P2_1/m", "property": "point defect", "of": {"defect": "interstitial S"}, "method": {"name": "HSE06 supercell at one k-point, with the atoms held where r²SCAN+rVV10 left them after a search in PBEsol, and corrected for its size", "program": "VASP 6.6.1, with our DFT code for the band gap and the permittivities, and pydefect 0.10.1 for the correction"}, "notes": ["Charges from +4 to −2 were calculated, in a supercell of 48 atoms whose images lie 10.6 Å apart. There, at one mean-value k-point, away from Γ, VASP relaxed 27 defect structures with PBEsol, and then, with r²SCAN+rVV10, the best at each charge that the defect held. A relaxation stops, often at its first step in the second functional, once it is predicted to gain under 4 meV more in the first or 8 meV in the second, and that gain is counted. One that runs out of steps may have up to 50 meV left. The size correction (after Kumagai and Oba) uses a static permittivity of 10 to 40 by axis.", "Only the nearest neighbours are listed, so longer bonds may be left out."], "caution": "Some of these results are doubtful; see the notes after them.", "values": {"host_band_gap_eV": 0.47, "stable_charges": [0], "transition_levels": []}, "structure": {"cell": {"a": 4.495, "b": 3.636, "c": 5.639, "beta": 110.66}, "sites": [["Ge", "2e", 0.2421, 0.25, 0.389], ["S", "2e", 0.1326, 0.25, 0.7771]], "relaxed_in": "r²SCAN+rVV10", "starting_structure": "a calculated one from the Alexandria database"}, "ground_state": {"method": "r²SCAN+rVV10", "program": "our DFT code", "energy_above_hull_meV_per_atom": 50, "magnetic_order": "none"}, "notes_on_the_results": {"notes": ["The perfect crystal gains by a distortion that a defect or a carrier set off in another calculation, so it is probably unstable at 0 K, and these numbers are for the undistorted form.", "VASP then ran HSE06 on two of the defect's structures and on the perfect cell, with the atoms held. Those are the states that were stable in r²SCAN or might become so, and the hybrid hasn't tested any other charge. The valence-band top is the perfect cell's highest level, moved by r²SCAN's step from its k-point to the true top, and the gap of 0.5 eV is HSE06's by our DFT code.", "The defect is neutral at every Fermi level, with no level found in the gap. No positive state was found to be stable in the gap (though the crossing (+1/0) lies only 0.16 eV inside the valence band). No negative state was found to be stable in the gap.", "Counting from the valence-band top, the study from r²SCAN+rVV10's energies, in the same gap, has no level in the gap.", "At a charge of 0, it has 3 Ge at 2.11 to 2.54 Å, and one Ge atom has moved 1.0 Å away from it.", "At a charge of +4, +2 and −2 at least one starting structure didn't settle, or rearranged the whole cell, and is left out.", "The remaining notes are on the crystal's structure and ground state.", "Another structure of this formula, a measured one (COD 2107064) in space group Pnma, whose strongest bonds, judged by their lengths, form layers, lies 30 meV per atom below the crystal.", "In r²SCAN+rVV10, a gap as narrow as this crystal's is often half the real one, or less."], "on_the_method": {"known_error": "This sort of defect wasn't checked systematically, but donors' levels deeper than 0.1 eV were 0.3 eV from measured ones on average, and anion vacancies' 0.5 eV."}}, "run_times": {"this_property": ["Our DFT code, r²SCAN single point, 2 runs (4 atoms): 4 s (96 k-points) and 8 s (420 k-points) on 4 vCPUs (AMD EPYC).", "Our DFT code, r²SCAN single point with band energies, 4 runs (4 atoms, 270 k-points): from 5 s (bands at 20 k-points) to 10 s (bands at 390 k-points) on 4 vCPUs (AMD EPYC), summing to 29 s.", "Our DFT code, HSE06 single point with band energies, 3 runs (4 atoms, 180 k-points): from 54 s (bands at 5 k-points) to 69 s (bands at 10 k-points) on 16 vCPUs (AMD EPYC), summing to 3.0 min.", "Our DFT code, r²SCAN single point with band energies (4 atoms, 200 k-points, bands at 4 k-points): 6 s on 4 vCPUs (AMD EPYC).", "Our DFT code, r²SCAN DFPT Γ-point phonons, permittivity and Born charges with their ground state (4 atoms, 420 k-points, further k-points of its own for the field's response): 32 s on 16 vCPUs (AMD EPYC).", "pydefect, finite-size charge corrections, 28 runs: 2 to 3 s each on 4 vCPUs, summing to 59 s.", "Its runs, timed or not, include those on the perfect crystal, and the semilocal search for the defect's structures."]}}